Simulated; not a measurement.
{"formula": "BaRh2", "space_group": "Fd-3m", "property": "magnetic moments under pressure", "method": {"name": "r²SCAN, from cells of slightly less and more volume with the shape and atoms relaxed, at 0 K", "program": "dft", "known_error": "In our tests of r²SCAN on three strongly magnetic metals, the net moment's fall with pressure was within 12% of the measured one in two of them, but three times too small in YFe₂, and in 29 crystals whose d ln m/d ln V was 1 or more, another meta-GGA found no magnetic order in half, and typically differed by a factor of two in the rest."}, "notes": ["The remaining notes are on the crystal's structure and ground state.", "A real form can lie above another if it is made at high pressure or temperature. DFT can also misrank two forms, as r²SCAN puts rutile above anatase, and hcp Co above bcc."], "caution": "The crystal's structure or ground state is in some doubt; see the notes after the results.", "values": {"log_moment_slope_with_log_volume": 1.95, "hydrostatic_bulk_modulus_GPa": 105}, "structure": {"origin_choice": 2, "cell": {"a": 7.859}, "sites": [["Ba", "8a", 0.125, 0.125, 0.125], ["Rh", "16d", 0.5, 0.5, 0.5]], "relaxed_in": "r²SCAN", "starting_structure": "a calculated one from the Materials Project"}, "ground_state": {"method": "r²SCAN", "program": "dft", "energy_above_hull_meV_per_atom": 42, "magnetic_order": "ferromagnetic"}, "notes_on_the_results": {"notes": ["With 2% less and more volume (steps of 0.02 in ln V), and the shape and atoms relaxed, in the same magnetic order, the pressure changes by +2.20 and −2.00 GPa, which is a bulk modulus of 105 GPa.", "The integral of the spin density's size, which is 0.21 μB per atom, changes by −3.79% when squeezed and by +4.03% when stretched, so d ln m/d ln V is 1.95. The net moment changes by −0.015 and +0.016 μB per formula unit.", "The remaining notes are on the crystal's structure and ground state.", "The crystal lies 42 meV per atom above another structure of this formula, one from our own calculations in space group P4_332.", "DFT often gives a metal weak moments that the real one lacks, so this one's may not be real."]}, "run_times": {"this_property": ["r²SCAN relaxation in a fixed cell, 3 runs (6 atoms, 9×9×9 k-mesh, spin-polarised, 1 step): 6 to 7 s each on 16 vCPUs (AMD EPYC), summing to 19 s."]}}